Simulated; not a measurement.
{"material": "amorphous Si₅₃Al₄₇ oxynitride with 37% N", "nominal_atomic_percent": {"Al": 18.88, "N": 22.14, "O": 37.69, "Si": 21.29}, "how_its_cells_were_made": "The learned potential PET-MAD-S 1.6 cooled 6 melts of about 100 atoms (starting temperature 3700 to 4300 K) at 81 to 95 K/ps, with its pressure corrected to DFT's, to 45% of their starting temperature, and then to 300 K in a few ps. VASP, in r²SCAN+rVV10 without spin, then relaxed each glass's atoms and volume at 0 K. Springs kept the hot anions from pairing. So fast a quench leaves more disorder than a real glass has, and the composition may really crystallise or unmix.", "cell": "Number 3 of 6. One cell's values scatter about the glass's.", "atoms_in_the_cell": {"Al": 19, "N": 23, "O": 38, "Si": 22}, "structure": {"method": "A learned potential's quench, last relaxed in r²SCAN+rVV10 by our DFT code.", "cubic_cell_side_angstrom": 10.537, "positions_angstrom": {"Al": [[5.61, 8.59, 9.97], [9.24, 0.16, 5.82], [1.32, 4.82, 8.95], [8.58, 9.67, 3.14], [9.15, 3.95, 1.95], [9.65, 8.61, 7.54], [1.87, 9.78, 2.44], [5.07, 3.01, 4.93], [0.16, 8.47, 4.91], [9.89, 0.27, 9.18], [0.87, 4.67, 5.99], [3.88, 3.22, 9.92], [4.33, 4.92, 3.23], [6.71, 6.18, 1.1], [8.1, 1.21, 0.89], [6.23, 3.67, 0.81], [6.37, 10.36, 4.22], [3.96, 5.55, 6.37], [9.53, 3.27, 7.22]], "N": [[5.6, 3.8, 9.69], [2.21, 0.93, 3.24], [10.36, 5.31, 2.41], [6.91, 3.23, 4.94], [6.95, 8.71, 3.56], [2.68, 5.76, 3.23], [4.72, 5.81, 7.96], [7.12, 4.96, 7.3], [5.39, 10.49, 2.59], [5.06, 4.97, 5.01], [8.04, 0.56, 4.39], [3.23, 7.37, 5.79], [4.97, 10.48, 10.28], [3.98, 7.69, 9.79], [4.47, 1.91, 6.18], [4.35, 8.08, 3.71], [1.99, 6.37, 8.13], [5.47, 9.81, 5.68], [9.51, 7.96, 3.51], [7.67, 6.27, 5.26], [3.21, 2.04, 8.66], [9.02, 10.4, 7.62], [3.87, 2.1, 1.04]], "O": [[0.24, 4.29, 10.18], [0.84, 8.62, 6.81], [9.29, 2.54, 0.82], [8.88, 3.05, 8.77], [0.7, 3.81, 7.6], [6.6, 6.3, 9.86], [4.01, 3.11, 3.48], [6.5, 0.89, 7.62], [8.17, 0.64, 9.77], [0.32, 10.41, 4.9], [2.94, 4.81, 9.8], [1.47, 7.65, 0.07], [5.91, 7.94, 1.2], [7.74, 4.56, 1.07], [9.0, 2.92, 3.32], [3.17, 9.06, 1.52], [1.81, 1.68, 6.13], [9.12, 8.8, 5.75], [2.86, 9.94, 5.33], [9.51, 7.42, 0.79], [4.09, 10.24, 7.79], [1.6, 8.35, 3.69], [1.83, 3.48, 2.08], [0.35, 1.59, 9.59], [1.02, 3.95, 4.45], [10.17, 9.08, 9.42], [9.28, 2.08, 5.92], [5.43, 5.03, 1.86], [2.87, 4.08, 6.49], [7.86, 6.48, 2.55], [0.86, 6.45, 5.65], [2.39, 9.99, 9.71], [9.52, 4.76, 6.26], [0.47, 9.6, 1.42], [9.15, 6.96, 7.76], [6.51, 1.93, 1.23], [8.49, 10.31, 1.61], [6.89, 9.02, 8.84]], "Si": [[5.1, 0.87, 1.16], [7.49, 10.46, 8.45], [6.09, 5.15, 8.74], [8.28, 2.29, 4.57], [3.04, 2.45, 6.97], [4.11, 8.89, 5.27], [2.85, 7.27, 3.92], [0.11, 8.48, 0.32], [2.91, 2.3, 2.44], [2.8, 8.62, 10.53], [10.01, 2.91, 9.92], [8.45, 5.92, 6.79], [1.75, 7.28, 6.77], [6.69, 4.84, 5.57], [3.5, 6.27, 9.01], [5.47, 8.76, 2.57], [1.84, 0.6, 4.9], [1.3, 4.69, 3.05], [7.89, 7.38, 4.03], [9.54, 6.75, 2.26], [3.63, 0.41, 9.2], [5.13, 0.48, 6.83]]}}, "density": {"method": "The volume that VASP's r²SCAN+rVV10 gave after the learned potential's quench.", "known_error": "It was 4% from the measured density (root mean square) in 45 oxide glasses and dense films.", "g_per_cm3": 2.92}, "thermal_conductivity": {"method": "Calculated by the harmonic theory of Allen and Feldman, in r²SCAN+rVV10 without spin, by our plane-wave PAW DFT code. That relaxed the cell's atoms again at its volume, to 0.003 eV/Å, and found its force constants by perturbation theory, at 500 eV and Γ. They were interpolated to 4×4×4 wavevectors, with the long-ranged forces of the Born charges. A mode's diffusivity sums its couplings to the others by the heat flux, and we gave that sum's delta function a Gaussian's standard deviation of 1.6 meV, which is four spacings of the lower half of the modes. The modes have Bose–Einstein statistics, and the structure is frozen at every temperature. Anharmonicity, the long free paths of sound waves, any electrons' heat and a film's interfaces are left out.", "known_error": "It usually reads low, and it failed its check on films. For about 55 bulk oxide glasses at room temperature, it gave a median 0.8 of the measured value, and 0.65 to 1.1 for eight in ten. About a quarter of those were measured as diffusivities, which we multiplied by our own heat capacities. For 19 oxide and nitride films the median was 0.8 too, but that range was 0.5 to 1.6, and it predicted the changes between one laboratory's films no better than assuming none. In–Zn and In–Ga–Zn oxides read 0.45 to 0.75, and no oxide of Hf or Zr could be checked. Other temperatures are nearly unchecked, and the cold values can be much lower still, as Si₃N₄'s was at 100 K.", "cautions": ["Some of these results are doubtful; see the notes after them."], "at_300_k_w_per_m_k": 1.22, "along_x_y_and_z_at_300_k_w_per_m_k": [1.14, 1.3, 1.23], "by_temperature_w_per_m_k": {"100 K": 0.482, "150 K": 0.752, "200 K": 0.957, "250 K": 1.11, "300 K": 1.22, "400 K": 1.38, "500 K": 1.47, "600 K": 1.53}, "notes_on_the_results": {"cautions": ["In this cell, halving or doubling the Gaussian changes the value at 100 K by 11%."]}}, "dielectric_response": {"method": "Perturbation theory in r²SCAN+rVV10 by our DFT code, on a shifted 2×2×2 mesh, with the ions' part from the harmonic modes at Γ. One soft mode can dominate that part in a cell.", "known_error": "These weren't themselves checked against measurements. In 356 oxide cells both constants were a median 2% above those of a method in VASP, whose static constant erred by about 25% against measured oxides. That one was 1.6 to 1.8 times too high for five of nine films with much La or Zr, and only 0.4 to 0.6 of the four highest measured constants, those of Nb₂O₅, SrTa₂O₆, LaLuO₃ and a bismuth borate.", "electronic_dielectric_constant": 3.13, "static_dielectric_constant": 7.75, "mean_born_charges_e": {"Al": 2.77, "N": -2.22, "O": -1.87, "Si": 3.17}}, "run_times": ["r²SCAN+rVV10 relaxation, perturbation theory with a field and Allen–Feldman sums in our DFT code (102 atoms): 376 s on 16 vCPUs (Intel Xeon)."]}